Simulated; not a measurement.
{"formula": "Ta", "space_group": "Im-3m", "property": "dilute substitutional solute", "of": {"solute": "Ir"}, "method": {"name": "r²SCAN supercell, relaxed in a fixed cell and corrected for its strain", "program": "dft", "known_error": "In pure non-magnetic metals, plain r²SCAN missed 22 measured heats of solution by 0.13 eV on average and up to 0.5, 32 changes of volume by 0.6 Å³ and up to 3.8, with transition metals' the worst, and 18 bindings with a vacancy by 0.07 eV and up to 0.2, and all three heats at saturation were 0.3 to 0.7 eV too high."}, "notes": ["One atom of Ir took the place of one of Ta in a supercell of 54 atoms that repeats every 9.9 Å, and the atoms were relaxed in the fixed cell.", "No site between the atoms was calculated. Each relaxation kept its starting symmetry, so a lower form with less would have been missed. Zero-point motion and the entropy of vibrations are left out.", "The values leave out spin–orbit coupling.", "The remaining notes are on the crystal's structure and ground state.", "A real form can lie above another if it is made at high pressure or temperature. DFT can also misrank two forms, as r²SCAN puts rutile above anatase, and hcp Co above bcc."], "caution": "The crystal's structure or ground state is in some doubt; see the notes after the results.", "structure": {"cell": {"a": 3.305}, "sites": [["Ta", "2a", 0, 0, 0]], "relaxed_in": "r²SCAN", "starting_structure": "a measured one from the Crystallography Open Database"}, "values": {"replaces": "Ta", "heat_of_solution_from_its_element_eV": -2.08, "heat_of_solution_at_saturation_eV": 0.09, "change_of_volume_Å3_per_solute_atom": -5.9, "strongest_binding_with_a_neighbouring_vacancy_eV": 0.34}, "ground_state": {"method": "r²SCAN", "program": "dft", "energy_above_hull_meV_per_atom": 9, "magnetic_order": "none"}, "notes_on_the_results": {"notes": ["Its heat of solution is −2.08 eV, counted from fcc Ir (space group Fm-3m), so dissolving it gives off heat. At saturation the heat is 0.09 eV, with a chemical potential, counted from the element at 0 K, of −2.17 eV for Ir, in equilibrium with solid Ta₃Ir (structure by analogy). The higher that is, the less dissolves.", "Relaxing moves the nearest atoms: 14 Ta by 0.01 Å inwards on average. By the cell's stress and the host's bulk modulus, each atom of Ir would shrink the crystal by 5.9 Å³, or 33% of a mean atom's volume. For the fixed cell's strain, 0.01 eV has been taken off its energy there. The Ir has next to no moment.", "Its binding energy with a vacancy of Ta at 3.30 Å is 0.34 eV, so they attract. There the Ir hardly moves towards the empty site or away. With other neighbours it is −0.19 eV for Ta at 2.86 Å. Each is counted from the solute and the vacancy in cells of their own, with every cell corrected for its strain.", "The remaining notes are on the crystal's structure and ground state.", "The crystal lies 9 meV per atom above another structure of this formula, a measured one (COD 2105715) in space group P-42_1m."]}, "run_times": {"this_property": ["Choice of a supercell: 4 s on 16 vCPUs (Intel Xeon).", "r²SCAN single point, 3 runs (1 atom, 6,912 k-points): 4 to 5 s each on 4 vCPUs (AMD EPYC), summing to 14 s.", "r²SCAN single point, 8 runs: from 24 s (53 atoms, 3×3×3 k-mesh, spin-polarised) to 99 s (53 atoms, 128 k-points) on 16 vCPUs (AMD EPYC), summing to 7.3 min.", "r²SCAN relaxation in a fixed cell, 8 runs (3×3×3 k-mesh): from 11 s (54 atoms, 3 steps) to 60 s (53 atoms, 7 steps) on 16 vCPUs (AMD EPYC), summing to 4.5 min.", "Together these used 3.2 vCPU-hours.", "Its runs, timed or not, include those on the perfect crystal, but not any shared ones behind its elements' energies and its competing phases."]}}